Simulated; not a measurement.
{"formula": "Hf4PtAl", "space_group": "I422", "property": "plasma frequency and Fermi velocity", "method": {"name": "r²SCAN", "program": "The DFT code and BoltzTraP2 26.3.1", "known_error": "In our tests on 28 metals, its plasma frequencies missed the measured ones by 13% in the median and were mostly too high, most of all in the magnets Fe and FeSn, at 1.7 and 2.6 times the measured."}, "notes": ["BoltzTraP2 interpolated the bands from 196 irreducible k-points. The sums over the Fermi surface are at 300 K, without spin–orbit coupling. The plasma frequency is Drude's, unscreened. All electrons are taken to have one mean free path λ, which isn't calculated. Correlations that make electrons heavier are left out."], "values": {"plasma_frequency_eV": 2.65, "rms_fermi_velocity_1e5_m_per_s": 2.49, "resistivity_times_mean_free_path_1e-16_ohm_m2": 19.6, "lowest_plasma_frequency_eV": 1.8, "highest_plasma_frequency_eV": 3.81, "resistivity_times_mean_free_path_along_best_axis_1e-16_ohm_m2": 10.5, "resistivity_times_mean_free_path_along_worst_axis_1e-16_ohm_m2": 34.5}, "structure": {"cell": {"a": 6.716, "c": 5.266}, "sites": [["Hf", "8j", 0.3444, 0.8444, 0.25], ["Pt", "2a", 0, 0, 0], ["Al", "2b", 0, 0, 0.5]], "relaxed_in": "r²SCAN", "starting_structure": "a calculated one from the Alexandria database"}, "ground_state": {"method": "r²SCAN", "program": "dft", "energy_above_hull_meV_per_atom": 56, "magnetic_order": "none"}, "notes_on_the_results": {"notes": ["The plasma frequency is 1.80 eV in the ab plane and 3.81 along c, with a root mean square of 2.65. On their own k-mesh, these sums have 0.86 states per eV and atom at the Fermi level.", "The resistivity times λ is 34.5 × 10⁻¹⁶ Ω m² in the ab plane and 10.5 along c, with a harmonic mean of 19.6."]}, "run_times": {"this_property": ["r²SCAN single point with band energies, 2 runs (6 atoms, 360 k-points): 18 s (bands at 75 k-points) and 30 s (bands at 196 k-points) on 4 vCPUs (AMD EPYC).", "r²SCAN single point with band energies (6 atoms, 360 k-points, bands at 320 k-points): 13 s on 16 vCPUs (AMD EPYC).", "BoltzTraP2, band interpolation and Boltzmann transport, 2 runs (6 atoms, 5 bands): 8 s (75 irreducible k-points) and 8 s (196 irreducible k-points) on 4 vCPUs (AMD EPYC).", "Together these used 7.7 vCPU-minutes."]}}